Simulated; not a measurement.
{"capacitor": "A film of wurtzite Al₀.₆₇Sc₀.₃₃N (0001), 8 cation planes thick, at the polar bulk's lattice, between Mo(110) electrodes, with Mg in place of all the outermost cations at the top face", "model": "It's a periodic stack at 0 K, which starts as one domain with abrupt, coherent interfaces, though the search may move their outermost anions. One slab of the electrode joins the film's top to the next image's bottom, which shorts the capacitor. The cell's area is 82.9 Å², each plane has 9 of the film's cations, and the electrodes are strained onto it. The alloy is one ordered arrangement, with the same composition in every layer, and its rarer cations in zigzag chains of neighbours across the film, so its gap can differ from a random alloy's. Unless a change is named, the film starts stoichiometric, in whole bilayers. Polarisation is counted from the flat, layered form's, so it points to the metal-polar face.", "method": "Plane-wave PAW DFT in VASP 6.6.1 at 520 eV, with 3 irreducible k-points, Gaussian smearing of 0.15 eV and no spin. For each face the learned potential PET-MAD proposed structures, from a basin-hopping search of the registry and the outermost atoms' places, at one orientation of the electrode. Where it found several low ones, they were ranked by three DFT steps each, in a film of 6 cation planes whose middle was held as in the bulk. The whole stack's atoms and its third cell vector were then relaxed in r²SCAN+rVV10, with PET-MAD proposing the steps. Every other method is a single point on that structure. A barrier is the distance from the Fermi level to the film's band edge, extrapolated to its outermost cations along the straight line of the electrostatic potential at its middle's atoms, whose slope is the field. In a polar (001) fluorite that line is fitted with a tail from each face, which falls to 31% a plane, so its field is the one that the middle would have without the faces' distortions. r²SCAN+rVV10's edges are those of a crystal that repeats the film's middle, on a Γ-centred mesh and without spin–orbit coupling. Each other method's edges are those, moved by its difference from r²SCAN+rVV10 in the bulk. r²SCAN+rVV10, PBEsol, LDA and RPBE, whose gaps are too small, are each self-consistent in the whole stack. The values with HSE06's edges keep r²SCAN+rVV10's potential and Fermi level in the stack. The polarisation is the Berry phase of the crystal that repeats the middle, and the displacement field adds the electrons' response to the film's field, by PBEsol's optical permittivity. A layer's offset is null where it lacks a fifth or more of the bulk's anions. A contact is a pair within 1.2 times the sum of its covalent radii, and isn't a bond where anions lie between two metals.", "known_errors": "These ideal interfaces miss our marks against measured ones, which are rough, oxidised and full of defects. Our 52 barriers with HSE06's edges are a mean of 0.6 eV (28%) off, counting three that we couldn't calculate as wholly wrong, and their changes between electrodes 0.47 eV (94%), with 71% of signs right. In GaN the Fermi level always came out too near the valence band, by up to 1.2 eV. In our own tests, HSE06 in the whole stack differed from its edges alone by a mean of 0.15 eV, and by up to 0.7 (25%). An electrode twice as thick moved two stacks' barriers by up to 0.07 eV (3%), and Quantum ESPRESSO matched VASP's PBEsol barriers to a mean of 0.01 eV (under 1%). The barriers' changes on switching also miss our mark. Eight are a mean of 0.7 eV (130%) from measured ones, which is worse than guessing no change. SrRuO₃'s screening length on BaTiO₃ is 2.1 and 3.4 times two measured ones. An electrode twice as thick moved two stacks' changes by 0.05 eV (14 and 10%). The four built-in voltages that we checked against measurements were a mean of 1.3 V (about 190%) off, and two had the wrong sign. These energies have no measured values to be checked against. Faces of nearly the same energy can have very different barriers, and the search can miss a lower one. Between HfO₂, Hf₀.₅Zr₀.₅O₂ and ZrO₂ on one electrode, beyond the usual shift between those films, 30% of the barriers differed by over 0.25 eV (14% of their mean), and the worst by 2.5 eV, which can reverse the change on switching. So such a difference may come from the face that was found, and not from the film or electrode.", "the_film's_bulk": {"lattice": "stress-free", "atoms_in_its_cell": 12, "that_cell's_r²SCAN+rVV10_edges_A": [5.636, 5.657, 4.96], "angles_deg": [90.0, 90.0, 119.9], "gaps_eV": {"r²SCAN+rVV10": 3.28, "PBEsol": 2.8, "LDA": 2.75, "RPBE": 2.94, "TASK": 3.93, "HSE06": 4.2}, "the_polar_phase's_r²SCAN+rVV10_polarisation_across_the_film_uC_per_cm2": 106.3, "its_PBEsol_optical_permittivity": 5.7}, "the_electrodes": {"crystal": "bcc Mo", "face": "Mo(110)", "r²SCAN+rVV10_bulk_a_b_c_A": [3.14, 3.14, 3.14], "principal_strains_to_fit_the_film_percent": [3.6, -4.3], "atomic_planes": 5, "atoms_in_its_first_plane": {"Mo": 12}}, "on_switching": {"about": "Each polarity has its own lowest interfaces, so these include any change in their bonding or registry, which a real electrode may not follow. The effective screening length is ε₀ times the barrier's change over the displacement field's, and is negative where that bonding outweighs the imperfect screening.", "the_bottom_electrode": {"electron_barrier_with_the_polarisation_pointing_away_less_towards_it_eV": {"the_methods_agree_in_sign": "yes", "PBEsol_on_a_finer_k-mesh": -0.46}}, "the_top_electrode": {"electron_barrier_with_the_polarisation_pointing_away_less_towards_it_eV": {"the_methods_agree_in_sign": "yes", "PBEsol_on_a_finer_k-mesh": 0.54, "r²SCAN+rVV10_with_spin": 0.63}}, "built-in_voltage_as_the_top's_electron_barrier_less_the_bottom's_interpolated_to_no_displacement_field_V": {"the_methods_agree_in_sign": "yes"}, "mean_of_the_two_electron_barriers_upwards_less_downwards_eV": {"r²SCAN+rVV10": -0.59, "PBEsol": -0.51, "LDA": -0.52, "RPBE": -0.52, "the_methods_agree_in_sign": "yes"}, "energy_polarised_upwards_less_downwards_J_per_m2": {"r²SCAN+rVV10": 0.98, "PBEsol": 0.81, "LDA": 0.82, "RPBE": 0.82, "the_methods_agree_in_sign": "yes", "PBEsol_on_a_finer_k-mesh": 0.82, "r²SCAN+rVV10_with_spin": 0.98}, "r²SCAN+rVV10_voltage_on_the_top_electrode_that_would_make_both_equally_stable_to_first_order_V": -0.47}, "what_the_change_does": {"about": "These are against the same capacitor with no change. The changed face was searched afresh, so they include any change in its reconstruction or registry, which can outweigh a small change's own effect.", "without_the_change": "It stays polar, with 103% of the bulk's polarisation across its middle.", "polarised_upwards": {"outcome": "It stays polar, with 99% of the bulk's polarisation across its middle.", "shift_of_the_top's_electron_barrier_eV": {"the_methods_agree_in_sign": "yes"}}, "polarised_downwards": {"outcome": "It stays polar, with 98% of the bulk's polarisation across its middle.", "shift_of_the_top's_electron_barrier_eV": {"r²SCAN+rVV10": 0.62, "PBEsol": 0.5, "LDA": 0.5, "RPBE": 0.52, "the_methods_agree_in_sign": "yes"}}}, "polarised_upwards": {"outcome": "It stays polar, with 99% of the bulk's polarisation across its middle.", "between_the_outermost_cation_planes_A": 17.82, "barriers_at_the_bottom_and_top_eV": {"HSE06's edges on r²SCAN+rVV10's line-up": {"for_electrons": [1.15, 1.35], "for_holes": [2.95, 2.75]}, "r²SCAN+rVV10": {"for_electrons": [0.81, 1.01], "for_holes": [2.37, 2.18]}, "PBEsol": {"for_electrons": [0.59, 0.78], "for_holes": [2.11, 1.92]}, "LDA": {"for_electrons": [0.56, 0.7], "for_holes": [2.09, 1.95]}, "RPBE": {"for_electrons": [0.68, 0.89], "for_holes": [2.16, 1.95]}, "PBEsol_on_a_finer_k-mesh": {"for_electrons": [0.59, 0.78], "for_holes": [2.11, 1.92]}, "r²SCAN+rVV10_with_spin": {"for_electrons": [0.8, 1.04], "for_holes": [2.38, 2.14]}}, "r²SCAN+rVV10_in_the_middle": {"upward_polarisation_of_its_structure_at_no_field_uC_per_cm2": 105.2, "upward_displacement_field_uC_per_cm2": 105.7, "strain_across_the_film_percent": 0.1}, "r²SCAN+rVV10_cation_planes_from_the_bottom": {"height_A": [0.0, 2.47, 4.95, 7.44, 9.93, 12.39, 14.84, 17.82], "cations'_offset_above_their_layer's_anions_A": [0.53, 0.5, 0.5, 0.51, 0.5, 0.49, 0.5, 0.0], "that_offset_in_the_bulk_A": [0.5, 0.5, 0.5, 0.5, 0.5, 0.5, 0.5, 0.5], "states_at_the_Fermi_level_per_eV_and_cation": [0.044, 0.0049, 0.00072, 0.00014, 0.00053, 0.0014, 0.019, 0.024], "cations'_mean_Bader_charge_e": [2.2, 2.24, 2.24, 2.24, 2.24, 2.23, 2.22, 1.58]}, "r²SCAN+rVV10_interfaces": {"bottom": {"outermost_cations_to_the_electrode's_first_plane_A": 2.55, "that_plane's_buckling_A": 0.28, "outermost_non-metals'_heights_beyond_those_cations_A": {"N": [0.16, 0.19, 0.3, 0.44, 0.64, 0.67, 0.68, 0.83, 0.86]}, "contacts_from_the_film_to_the_electrode": [{"pair": "N–Mo", "per_nm2": 19.3, "shortest_and_mean_A": [2.07, 2.33]}, {"pair": "Al–Mo", "per_nm2": 13.3, "shortest_and_mean_A": [2.66, 2.92]}, {"pair": "Sc–Mo", "per_nm2": 15.7, "shortest_and_mean_A": [2.74, 3.28]}], "Bader_charge_of_the_electrode's_nearer_half_e_per_nm2": 3.3, "outermost_non-metals'_mean_Bader_charges_e": {"N": -2.03}, "search": "PET-MAD relaxed 192 structures, and DFT tried 4. In J/m² over the chosen one they had 0.00, 0.31, 0.23, 0.30 in r²SCAN+rVV10, roughly, and 0.00, 0.25, 0.29, 0.30 on PET-MAD."}, "top": {"outermost_cations_to_the_electrode's_first_plane_A": 2.64, "that_plane's_buckling_A": 0.22, "outermost_non-metals'_heights_beyond_those_cations_A": {"N": [-1.13, -1.03, -0.94, -0.94, -0.91, 1.07, 1.11, 1.31, 1.43]}, "contacts_from_the_film_to_the_electrode": [{"pair": "N–Mo", "per_nm2": 14.5, "shortest_and_mean_A": [2.04, 2.16]}, {"pair": "Mg–Mo", "per_nm2": 33.8, "shortest_and_mean_A": [2.71, 3.18]}], "the_film_is_reconstructed_here": "Its last bilayer has flipped over, with N outside its cations, and its outermost cations lie up to 1.1 Å from the bulk's sites, and its atoms under the outermost cations lie up to 0.7 Å from the bulk's sites.", "this_face_has_reacted": "The electrode took 1 of the film's N in each cell, against 9 of its cations in a plane.", "Bader_charge_of_the_electrode's_nearer_half_e_per_nm2": 0.63, "outermost_non-metals'_mean_Bader_charges_e": {"N": -2.09}, "search": "PET-MAD relaxed 192 structures, and DFT tried 4. In J/m² over the chosen one they had 0.09, 0.05, 0.00, 0.03 in r²SCAN+rVV10, roughly, and -0.01, -0.00, 0.00, 0.03 on PET-MAD."}}, "r²SCAN+rVV10_structure": {"formula": "Sc21N72Al42Mg9Mo60", "cell_A": [[5.636, 0.0, 0.0], [-2.818, 14.715, 0.0], [2.617, -3.857, 31.882]], "only_these_atoms_are_printed": "those from 0.7 Å inside the outermost cations' planes to 3.7 Å outside", "atoms_x_y_z_A": "Mo -0.56 10.33 -2.70; Mo 4.43 0.41 -2.67; Mo 1.84 7.59 -2.63; Mo 3.87 5.17 -2.60; Mo 0.72 12.57 -2.57; Mo 0.06 2.67 -2.54; Mo 0.79 5.27 -2.52; Mo 1.68 0.12 -2.52; Mo -1.09 7.85 -2.50; Mo 2.72 2.81 -2.49; Mo -2.29 12.57 -2.44; Mo 2.26 9.89 -2.42; N -0.92 11.63 -0.86; N 4.41 1.85 -0.83; N 1.89 12.91 -0.68; N 1.55 2.99 -0.67; N 1.71 6.64 -0.64; N -1.02 7.98 -0.44; N -0.92 4.92 -0.30; N 2.12 9.81 -0.19; N -0.83 14.67 -0.16; Sc 0.01 9.75 -0.09; Sc 5.56 0.06 -0.08; Sc 2.62 4.83 -0.04; Al 0.07 13.04 0.00; Al 2.71 1.64 0.02; Al 2.93 11.47 0.03; Al 2.83 8.07 0.04; Al -0.17 3.24 0.05; Al -0.04 6.53 0.08; Mg 2.19 0.34 17.74; Mg 1.12 12.74 17.75; Mg 4.70 4.58 17.76; Mg -1.62 12.21 17.81; Mg -1.14 7.61 17.82; Mg 2.27 9.73 17.82; Mg 1.65 6.64 17.85; Mg 1.97 3.17 17.87; Mg 4.75 1.46 17.94; N 0.14 3.13 18.89; N 2.87 4.76 18.92; N 1.00 14.55 19.13; N -0.07 11.86 19.24; Mo 4.34 3.73 20.36; Mo 0.70 1.46 20.39; Mo 2.50 13.77 20.40; Mo 1.46 11.18 20.43; Mo 1.49 3.89 20.44; Mo -0.40 13.58 20.44; Mo 2.59 6.18 20.47; Mo 0.65 8.68 20.48; Mo 3.36 8.67 20.50; Mo 3.30 1.34 20.51; Mo -1.41 11.06 20.55; Mo -0.27 6.32 20.59"}}, "polarised_downwards": {"outcome": "It stays polar, with 98% of the bulk's polarisation across its middle.", "between_the_outermost_cation_planes_A": 17.41, "barriers_at_the_bottom_and_top_eV": {"HSE06's edges on r²SCAN+rVV10's line-up": {"for_electrons": [1.66, 2.01], "for_holes": [2.45, 2.09]}, "r²SCAN+rVV10": {"for_electrons": [1.32, 1.67], "for_holes": [1.88, 1.52]}, "PBEsol": {"for_electrons": [1.05, 1.33], "for_holes": [1.65, 1.38]}, "LDA": {"for_electrons": [1.0, 1.29], "for_holes": [1.66, 1.36]}, "RPBE": {"for_electrons": [1.16, 1.44], "for_holes": [1.7, 1.41]}, "PBEsol_on_a_finer_k-mesh": {"for_electrons": [1.05, 1.32], "for_holes": [1.66, 1.39]}}, "upward_field_in_the_film_MV_per_cm": {"r²SCAN+rVV10": 2.0, "PBEsol": 1.6, "LDA": 1.7, "RPBE": 1.6}, "r²SCAN+rVV10_in_the_middle": {"upward_polarisation_of_its_structure_at_no_field_uC_per_cm2": -104.0, "upward_displacement_field_uC_per_cm2": -103.0, "strain_across_the_film_percent": -0.1}, "r²SCAN+rVV10_cation_planes_from_the_bottom": {"height_A": [0.0, 2.5, 4.97, 7.45, 9.93, 12.41, 14.88, 17.41], "cations'_offset_above_their_layer's_anions_A": [-0.52, -0.49, -0.49, -0.49, -0.49, -0.49, -0.5, -0.93], "that_offset_in_the_bulk_A": [-0.5, -0.5, -0.5, -0.5, -0.5, -0.5, -0.5, -0.5], "states_at_the_Fermi_level_per_eV_and_cation": [0.053, 0.0099, 0.0013, 0.00024, 6.2e-05, 0.00025, 0.0013, 0.011], "cations'_mean_Bader_charge_e": [2.06, 2.24, 2.24, 2.24, 2.24, 2.24, 2.23, 1.67]}, "r²SCAN+rVV10_interfaces": {"bottom": {"outermost_cations_to_the_electrode's_first_plane_A": 2.58, "that_plane's_buckling_A": 0.42, "outermost_non-metals'_heights_beyond_those_cations_A": {"N": [-0.62, -0.59, -0.58, -0.58, -0.57, -0.56, -0.5, -0.35, -0.33]}, "contacts_from_the_film_to_the_electrode": [{"pair": "Al–Mo", "per_nm2": 19.3, "shortest_and_mean_A": [2.76, 2.98]}, {"pair": "Sc–Mo", "per_nm2": 15.7, "shortest_and_mean_A": [2.77, 3.43]}], "Bader_charge_of_the_electrode's_nearer_half_e_per_nm2": -3.15, "outermost_non-metals'_mean_Bader_charges_e": {"N": -2.22}, "search": "PET-MAD relaxed 192 structures, and DFT tried 4. In J/m² over the chosen one they had 0.00, 0.04, 0.25, 0.27 in r²SCAN+rVV10, roughly, and 0.00, 0.20, 0.25, 0.26 on PET-MAD."}, "top": {"outermost_cations_to_the_electrode's_first_plane_A": 2.57, "that_plane's_buckling_A": 0.47, "outermost_non-metals'_heights_beyond_those_cations_A": {"N": [0.42, 0.48, 0.79, 1.02, 1.1, 1.14, 1.14, 1.15, 1.17]}, "contacts_from_the_film_to_the_electrode": [{"pair": "N–Mo", "per_nm2": 25.3, "shortest_and_mean_A": [1.88, 2.17]}, {"pair": "Mg–Mo", "per_nm2": 28.9, "shortest_and_mean_A": [2.66, 3.05]}], "Bader_charge_of_the_electrode's_nearer_half_e_per_nm2": 6.43, "outermost_non-metals'_mean_Bader_charges_e": {"N": -1.77}, "search": "PET-MAD relaxed 192 structures, and DFT tried 4. In J/m² over the chosen one they had 0.00, 0.04, 0.12, 0.29 in r²SCAN+rVV10, roughly, and 0.00, 0.06, 0.16, 0.22 on PET-MAD."}}, "r²SCAN+rVV10_structure": {"formula": "Mg9N72Sc21Al42Mo60", "cell_A": [[5.636, 0.0, 0.0], [-2.818, 14.715, 0.0], [0.975, 2.438, 31.447]], "only_these_atoms_are_printed": "those from 0.7 Å inside the outermost cations' planes to 3.7 Å outside", "atoms_x_y_z_A": "Mo 3.57 9.87 -2.75; Mo 2.67 0.02 -2.69; Mo 1.74 4.93 -2.69; Mo 0.75 2.54 -2.67; Mo -1.03 12.27 -2.61; Mo 3.57 2.44 -2.61; Mo 4.47 4.87 -2.59; Mo -0.22 7.30 -2.57; Mo 1.79 12.25 -2.56; Mo 2.62 7.46 -2.53; Mo 5.55 0.05 -2.35; Mo 0.69 9.85 -2.33; Al -1.99 13.09 -0.08; Al 0.95 8.12 -0.05; Al 0.94 1.71 -0.04; Al 0.89 11.52 -0.03; Al 3.77 6.51 -0.03; Sc 3.67 9.87 0.02; Al 3.78 3.33 0.04; Sc 3.62 0.00 0.09; Sc 0.91 4.92 0.09; N 0.18 9.81 0.33; N 0.09 0.05 0.35; N 2.75 8.01 0.50; N 2.72 1.83 0.56; N -0.21 12.92 0.57; N 2.65 11.65 0.58; N -0.09 6.70 0.58; N 2.97 4.93 0.59; N -0.08 3.15 0.62; Mg -2.76 14.67 17.19; Mg 3.13 5.02 17.25; Mg 0.05 9.80 17.33; Mg 2.86 8.09 17.42; Mg 0.15 6.63 17.47; Mg 2.63 11.51 17.48; Mg 2.83 1.78 17.48; Mg -0.04 13.10 17.49; Mg 0.09 3.17 17.55; N 1.18 4.91 17.83; N 3.73 9.84 17.89; N 3.89 0.10 18.20; N 3.82 3.49 18.43; N 1.05 1.26 18.50; N 0.66 11.44 18.55; N 1.06 8.23 18.55; N 3.98 6.59 18.56; N -2.26 13.09 18.58; Mo 1.47 4.84 19.74; Mo 3.66 9.83 19.77; Mo 5.42 0.02 19.84; Mo 2.78 0.13 19.89; Mo 4.45 4.98 19.95; Mo -0.98 12.29 20.01; Mo 2.55 7.33 20.02; Mo 0.86 9.83 20.03; Mo -0.24 7.43 20.07; Mo 1.85 12.26 20.10; Mo 3.73 2.49 20.14; Mo 0.84 2.40 20.21"}}, "notes_on_the_results": {"doubts": ["With the film polarised upwards, the top face reacted in the search and isn't abrupt, as the electrode took 1 of the film's N in each cell, against 9 of its cations in a plane."]}, "run_times": ["r²SCAN+rVV10 relaxation of the film's bulk crystal in VASP (12 atoms): 1,844 s on 32 vCPUs (AMD EPYC).", "r²SCAN+rVV10, PBEsol, LDA, RPBE, TASK band edges of the film's bulk crystal in VASP (12 atoms): 82 s on 32 vCPUs (Intel Xeon).", "HSE06 band edges of the film's bulk crystal in VASP (12 atoms): 927 s on 32 vCPUs (AMD EPYC).", "r²SCAN+rVV10 Berry phases and PBEsol optical permittivity of the film's bulk crystal in VASP (12 atoms): 672 s on 32 vCPUs (AMD EPYC).", "r²SCAN+rVV10 relaxation of an electrode's bulk crystal in VASP (2 atoms): 164 s on 16 vCPUs (AMD EPYC).", "search for an interface's structure with the learned potential PET-MAD, 4 runs (132 atoms): 606 to 785 s each on 32 vCPUs (AMD EPYC).", "first relaxation of a capacitor with the learned potential PET-MAD, 18 runs (168 to 204 atoms): 15 to 27 s each on 8 vCPUs (AMD EPYC, Intel Xeon).", "r²SCAN+rVV10 relaxation of a capacitor in VASP, with steps from PET-MAD, 20 runs (168 to 204 atoms): 2,495 to 6,546 s each on 32 vCPUs (AMD EPYC, Intel Xeon).", "r²SCAN+rVV10 single point of a capacitor in VASP, with Bader charges by critic2, 3 runs (204 atoms): 1,691 to 2,813 s each on 32 vCPUs (AMD EPYC, Intel Xeon).", "PBEsol, LDA, RPBE single points of a capacitor in VASP, 3 runs (204 atoms): 2,003 to 2,959 s each on 32 vCPUs (AMD EPYC, Intel Xeon).", "PBEsol single point of a capacitor in VASP, 3 runs (204 atoms): 1,101 to 2,592 s each on 32 vCPUs (AMD EPYC, Intel Xeon).", "r²SCAN+rVV10 single point of a capacitor with spin in VASP, 3 runs (204 atoms): 2,960 to 5,110 s each on 32 vCPUs (AMD EPYC, Intel Xeon).", "single points of a capacitor in VASP, with no result, 2 runs: 2,812 to 3,791 s each on 32 vCPUs (AMD EPYC, Intel Xeon).", "r²SCAN+rVV10 band edges and Berry phase of a crystal that repeats the film's middle in VASP, 3 runs (12 atoms): 88 to 150 s each on 32 vCPUs (AMD EPYC, Intel Xeon).", "TASK single point of a capacitor in VASP (204 atoms): 3,376 s on 32 vCPUs (AMD EPYC)."]}